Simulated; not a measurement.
{"formula": "CuPt2F12", "space_group": "P-1", "property": "electronic permittivity and Born charges", "method": {"name": "HSE06 perturbation theory, with the ions held, on the structure from r²SCAN+rVV10, in its magnetic order", "program": "dft", "known_error": "In our tests of HSE06 on 15 magnetic insulators, beside four in which it gave no value or didn't finish, the electronic permittivity was typically 6% from the measured one, and no crystal's mean error was much over 10%, except in two compounds of Eu, whose values were 20 and 51% too high, but no tested crystal was made of layers or chains or had a moment on a 4d or 5d metal."}, "notes": ["HSE06, or a U, can also open a gap in a crystal that is really a metal, and an insulator's response then doesn't apply to it.", "The indices and the reflectance, at normal incidence, hold well below the gap and above the vibrations, and the polarisability is by Clausius and Mossotti's relation. A single permittivity is a mean over directions, and the single index and the reflectance follow from the mean electronic permittivity. The principal indices are listed lowest first, and the birefringence is their spread.", "Tensors have x along a and y in the plane of a and b, and a Born tensor is that of the atom at its site's listed position, with a row for each direction of the field. An element's sites are numbered in the structure's order.", "The structure's stability wasn't tested in HSE06.", "The remaining notes are on the crystal's structure and ground state.", "Without a U, r²SCAN+rVV10 can turn an insulating oxide or halide with moments into a metal.", "r²SCAN+rVV10 can give a metal moments that are too large, or that the real one lacks, and can choose the wrong order."], "caution": "Some of these results are doubtful; see the notes after them.", "structure": {"cell": {"a": 4.842, "b": 5.283, "c": 8.258, "alpha": 73.67, "beta": 89.55, "gamma": 63.22}, "sites": [["Cu", "1a", 0, 0, 0], ["Pt", "2i", 0.2518, 0.5052, 0.7479], ["F", "2i", 0.0394, 0.2511, 0.4465], ["F", "2i", 0.0355, 0.2492, 0.1231], ["F", "2i", 0.0439, 0.2502, 0.794], ["F", "2i", 0.4468, 0.7469, 0.7033], ["F", "2i", 0.4561, 0.7505, 0.0418], ["F", "2i", 0.4812, 0.7404, 0.3693]], "relaxed_in": "r²SCAN+rVV10", "starting_structure": "a guess, made by putting other elements into another crystal's structure, and relaxing or resizing it with learned potentials"}, "values": {"electronic_permittivity": 5.46, "refractive_index": 2.34, "principal_refractive_indices": [1.767, 1.926, 3.092], "birefringence": 1.325, "reflectance_below_the_gap": 0.161, "electronic_polarisability_Å3_per_formula_unit": 25.6, "electronic_permittivity_tensor": [[5.85, -2.09, 2.39], [-2.09, 4.92, -1.54], [2.39, -1.54, 5.62]], "born_charges_e": [{"site": "Cu", "mean": 1.66, "tensor": [[1.31, 0.17, -2.37], [0.83, 2.57, 1.34], [-0.64, -0.04, 1.1]]}, {"site": "Pt", "mean": 4.62, "tensor": [[4.75, -0.32, 1.07], [-0.83, 4.52, -0.21], [0.99, 0.22, 4.59]]}, {"site": "F1", "mean": -1.04, "tensor": [[-0.92, 0.54, -1.06], [0.3, -0.74, 0.71], [-0.82, 0.37, -1.46]]}, {"site": "F2", "mean": -1.09, "tensor": [[-0.91, 1.09, 0.64], [0.34, -1.84, -1.06], [-0.28, 0.03, -0.53]]}, {"site": "F3", "mean": -0.97, "tensor": [[-1.79, -1.02, 0.86], [-0.04, -0.47, 0.1], [0.5, 0.37, -0.66]]}, {"site": "F4", "mean": -0.86, "tensor": [[-0.97, -0.34, -0.03], [-0.81, -1.16, 0.28], [-0.16, -0.11, -0.46]]}, {"site": "F5", "mean": -0.63, "tensor": [[-0.52, 0.16, 0.16], [0.04, -0.65, -0.14], [-0.36, 0.15, -0.73]]}, {"site": "F6", "mean": -0.84, "tensor": [[-0.3, -0.18, -0.45], [0.56, -0.94, -0.35], [0.45, -1.01, -1.29]]}]}, "ground_state": {"method": "r²SCAN+rVV10", "program": "dft", "energy_above_hull_meV_per_atom": 0, "magnetic_order": "ferromagnetic"}, "notes_on_the_results": {"notes": ["Light that passes straight through the layers has indices of 1.796 and 2.471, which differ by 0.674.", "The crystal has no gap in r²SCAN+rVV10, and a separate run found one of 0.68 eV in HSE06. That gap is without spin–orbit coupling, which could narrow or close it.", "Where the gap without exact exchange is narrow or closed, as it is here, HSE06's electronic permittivity can be far off."]}, "run_times": {"this_property": ["HSE06 single point (15 atoms, 48 k-points, spin-polarised): 2.6 min on 16 vCPUs (Intel Xeon).", "HSE06 DFPT permittivity and Born charges with their ground state (15 atoms, 48 k-points, further k-points of its own for the field's response, spin-polarised): 17 min on 32 vCPUs (Intel Xeon).", "Together these used 10 vCPU-hours."]}}